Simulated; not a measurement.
{"material": "amorphous Mo₅₈Ti₁₆Al₁₄Nb₁₂", "nominal_atomic_percent": {"Al": 14.0, "Mo": 58.0, "Nb": 12.0, "Ti": 16.0}, "how_its_cells_were_made": "The learned potential PET-MAD-S 1.6 cooled 6 melts of about 100 atoms (starting temperature 2400 to 2700 K) at 26 to 86 K/ps, with its pressure corrected to DFT's, to 45% of their starting temperature, and then to 300 K in a few ps. VASP, in r²SCAN at one k-point, without spin, then relaxed each glass's atoms and volume at 0 K. So fast a quench leaves more disorder than a real glass has, and the composition may really crystallise or unmix.", "cell": "Number 4 of 6. One cell's values scatter about the glass's.", "atoms_in_the_cell": {"Al": 14, "Mo": 58, "Nb": 12, "Ti": 16}, "structure": {"method": "A learned potential's quench, relaxed in r²SCAN by VASP.", "cubic_cell_side_angstrom": 11.782, "positions_angstrom": {"Al": [[3.28, 2.8, 2.95], [7.09, 7.27, 3.73], [2.32, 0.79, 7.31], [0.73, 7.49, 8.25], [7.32, 3.08, 9.82], [11.27, 2.91, 10.65], [9.89, 1.5, 6.86], [10.86, 10.14, 0.88], [3.58, 6.1, 11.75], [8.22, 9.07, 1.35], [5.15, 6.28, 7.75], [1.82, 5.71, 6.5], [7.15, 5.94, 6.06], [4.74, 1.44, 6.46]], "Mo": [[0.67, 6.13, 10.75], [5.62, 8.18, 6.02], [10.54, 1.5, 1.23], [0.29, 2.22, 8.22], [11.45, 11.45, 8.13], [2.84, 6.07, 9.01], [10.4, 10.68, 5.39], [10.4, 7.51, 0.38], [9.69, 8.31, 3.4], [7.86, 1.64, 2.82], [9.32, 5.96, 4.47], [0.41, 1.05, 5.57], [6.08, 10.97, 1.75], [1.1, 7.69, 0.91], [3.99, 3.03, 0.22], [7.29, 1.51, 7.56], [0.04, 9.08, 10.33], [6.52, 4.82, 0.1], [1.99, 5.13, 4.0], [5.97, 7.1, 1.32], [11.49, 0.17, 10.74], [10.18, 1.53, 4.14], [7.59, 8.33, 8.3], [4.43, 11.52, 8.49], [3.76, 10.48, 6.05], [2.07, 1.12, 9.96], [7.97, 7.31, 11.12], [6.14, 3.79, 7.35], [6.95, 11.51, 9.36], [9.39, 4.93, 10.79], [9.51, 3.71, 8.36], [10.08, 7.04, 9.46], [4.98, 4.55, 9.81], [2.82, 10.24, 3.14], [7.94, 0.57, 5.18], [3.64, 0.47, 1.52], [1.41, 2.01, 0.73], [8.73, 10.9, 7.57], [2.69, 7.91, 4.85], [4.61, 5.04, 2.35], [4.89, 9.09, 8.82], [3.13, 8.02, 7.23], [0.19, 4.79, 8.5], [2.75, 0.7, 4.49], [8.76, 6.13, 1.71], [8.55, 11.78, 0.37], [4.12, 11.36, 10.97], [11.66, 6.11, 2.96], [1.95, 10.31, 8.75], [5.5, 7.15, 10.3], [9.81, 3.81, 2.95], [8.53, 8.4, 5.78], [7.37, 10.05, 3.92], [8.5, 3.09, 0.65], [5.73, 2.52, 1.91], [11.27, 4.59, 0.88], [4.69, 2.11, 9.3], [2.01, 4.7, 1.47]], "Nb": [[6.28, 10.63, 6.49], [4.46, 5.8, 5.01], [1.21, 10.11, 5.84], [8.41, 3.49, 5.51], [6.54, 9.64, 11.08], [11.59, 7.45, 5.38], [9.33, 9.9, 10.25], [4.99, 8.98, 3.62], [9.77, 6.17, 7.1], [2.12, 3.8, 10.43], [4.11, 9.16, 0.7], [0.56, 0.01, 2.81]], "Ti": [[7.51, 5.63, 8.92], [11.3, 3.9, 5.72], [3.25, 3.72, 7.79], [10.51, 9.0, 7.63], [9.38, 1.21, 9.68], [0.58, 2.91, 3.21], [9.42, 11.05, 2.85], [2.34, 3.0, 5.55], [5.65, 3.13, 4.68], [6.31, 1.25, 11.53], [5.29, 0.34, 3.87], [3.01, 7.22, 2.46], [1.69, 10.63, 0.22], [7.23, 4.6, 3.0], [2.54, 8.29, 10.34], [0.37, 9.06, 3.13]]}}, "density": {"method": "The volume that VASP's r²SCAN gave after the learned potential's quench.", "known_error": "Against 31 measured amorphous metals it was 3% high on average, and its root-mean-square error in a change was 9%.", "g_per_cm3": 7.94}, "resistivity": {"method": "Calculated by the Kubo–Greenwood formula, in r²SCAN without spin, by our plane-wave PAW DFT code, at 500 eV on a shifted 3×3×3 mesh. The formula's delta function is broadened to a half-width of 0.1 eV at 1/e of its height. The conductivity is averaged over the axes. The structure is VASP's relaxed one, with no thermal motion, so the temperature enters only by the Fermi function. Spin–orbit coupling, localisation beyond the cell, and a real sample's impurities, voids and surfaces are left out.", "known_error": "It narrowly missed our bar on 93 measured amorphous metals with under 40% of Mn, Fe and Co. It was about 10% low on average, and the root-mean-square error of the logarithm was 26% (32% among films), against 53% for one constant. By a split made afterwards, the 71 that are based on transition metals give 21% against 28%, with 83% of clearly different pairs in the right order, where our bar is 85%. All ten that measure over 300 µΩ cm came out at 0.4 to 0.7 of that. Only one of the 93 held nitrogen, and none was a boride or phosphide of an early transition metal.", "at_300_k_microohm_cm": 125.0, "at_other_broadenings_microohm_cm": {"0.05 eV": 132.0, "0.2 eV": 124.0, "0.4 eV": 123.0}, "notes_on_the_results": {"cautions": ["Among the checked alloys that were calculated at 100 to 200 µΩ cm, one constant did as well as this method (22%), so a small difference from another such alloy may not be real."]}}, "density_of_states": {"method": "Our sums over the same levels, in r²SCAN without spin, by our plane-wave PAW DFT code, each broadened by exp(−x²/s²) with s = 0.15 eV, and counting both spins.", "known_error": "It wasn't checked against measurements. A measured Sommerfeld coefficient is larger than the bare one, by the electrons' coupling to vibrations and spins.", "at_the_fermi_level_per_ev_and_atom": 0.83}, "run_times": ["r²SCAN ground state and Kubo–Greenwood sums in our DFT code (100 atoms): 303 s on 16 vCPUs (AMD EPYC)."]}